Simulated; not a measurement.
{"formula": "Zr2AuAl2", "space_group": "P4/mbm", "property": "Bader charges", "method": {"name": "r²SCAN, with Bader's analysis of the density", "program": "our DFT code", "known_error": "In our tests on over 100 crystals, our DFT code's and VASP's mean charges of an element differed by 0.01 e in the median, and by about 0.3 e at most, in perchlorates, where our DFT code's match a calculation with all the electrons."}, "notes": ["A Bader charge is not an oxidation state: in a salt it's usually smaller, and in an alloy it also counts how the atoms share the space.", "Our own script averages the atoms' charges, and gives any maximum of the density on a bond between two like atoms of a non-metal or metalloid to those atoms.", "Electrons between the atoms, as in an electride, count as an atom's unless the density has a maximum there.", "The values leave out spin–orbit coupling."], "values": {"mean_charges_e": {"Zr": 1.24, "Au": -2.81, "Al": 0.16}, "mean_basin_volumes_Å3": {"Zr": 16.6, "Au": 32.0, "Al": 14.4}}, "structure": {"cell": {"a": 6.592, "c": 4.322}, "sites": [["Zr", "4g", 0.1638, 0.6638, 0], ["Au", "2b", 0, 0, 0.5], ["Al", "4h", 0.3623, 0.8623, 0.5]], "relaxed_in": "r²SCAN", "starting_structure": "a calculated one from the Open Quantum Materials Database"}, "ground_state": {"method": "r²SCAN", "program": "our DFT code", "energy_above_hull_meV_per_atom": 7, "magnetic_order": "none"}, "run_times": {"this_property": ["Our DFT code, r²SCAN single point with Bader charges (10 atoms, 448 k-points): 40 s on 4 vCPUs (AMD EPYC)."]}}